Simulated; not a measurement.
{"formula": "KAsSe2", "space_group": "Cc", "property": "the gap and the moments in a hybrid functional", "method": {"name": "a hybrid functional, starting from the crystal as relaxed in r²SCAN+rVV10", "program": "dft", "settings": {"hybrid": "PBE0"}, "run_in": "PBE0", "as_run": ["The DFT code calculated the crystal as relaxed in r²SCAN+rVV10, with no atom moved, in PBE0, which has 25% exact exchange at every range, with the rest of exchange and correlation from PBE."], "in_general": "Bands and any moments are made self-consistent in the hybrid from the ground state's magnetic order, with atoms held and without spin–orbit coupling. The less a crystal screens, the more exact exchange it needs. In our tests against 125 nonmagnetic solids' measured gaps, HSE06 was mostly nearer where PBE0 gave under 5 eV, which averaged 0.5 too wide. PBE0 was nearer above. Beyond 6.5 eV both fell short. The DFT code gives the levels and the moments, and our own scripts find the band edges among them.", "caveats": ["It is sometimes given in P1, a subgroup of this structure's Cc."]}, "notes": ["The DFT code calculated the crystal as relaxed in r²SCAN+rVV10, with no atom moved, in PBE0, which has 25% exact exchange at every range, with the rest of exchange and correlation from PBE."], "structure": {"cell": {"a": 7.72, "b": 10.449, "c": 12.673, "beta": 108.74}, "sites": [["K", "4a", 0, 0.028, 0], ["K", "4a", 0.0606, 0.2808, 0.7653], ["As", "4a", 0.014, 0.4275, 0.4419], ["As", "4a", 0.0683, 0.3412, 0.173], ["Se", "4a", 0.3057, 0.4881, 0.2085], ["Se", "4a", 0.3557, 0.2259, 0.004], ["Se", "4a", 0.3409, 0.0529, 0.7416], ["Se", "4a", 0.3773, 0.1285, 0.4764]], "relaxed_in": "r²SCAN+rVV10", "starting_structure": "a calculated one from the Materials Project"}, "values": {"band_gap_by_PBE0_in_eV": 2.97}, "notes_on_the_results": {"notes": ["Band gap (PBE0): 2.97 eV, indirect, from a point near k = (0, 0.35, 0) to a point near k = (0.05, 1, −0.21). The least direct gap is 3.07 eV, at a point near k = (0.05, 1, −0.21). r²SCAN+rVV10's own gap is 1.77 eV, and its least direct gap is 1.87 eV. Here k is in the reciprocal axes of the conventional cell."]}, "run_times": {"this_calculation": ["PBE0 single point with band energies (16 atoms, 30 k-points, bands at 7 k-points): 2.2 min on 32 vCPUs (AMD EPYC)."]}}